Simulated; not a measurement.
{"formula": "LiSrBO3", "space_group": "P2_1/c", "property": "relaxed structure and ground state", "method": {"name": "optB88-vdW", "program": "VASP 6.6.1", "in_general": "The crystal is relaxed with density functional theory in VASP, a plane-wave PAW code, using optB88-vdW, a nonlocal van der Waals functional, with spin. DFT starts from a learned potential's guess (PET-MAD or PET-OMat) where that lies near the starting structure, and from the starting structure too where the guess goes far. A few collinear magnetic orders are tried wherever a moment survives, and the relaxation keeps the starting symmetry unless such an order lowers it. All this is at 0 K, for perfectly ordered crystals, without zero-point energy, spin–orbit coupling or a Hubbard U. VASP gives the energies, forces and stresses, and our own optimiser moves the atoms and the cell, with the stress corrected for the finite cutoff."}, "structure": {"cell": {"a": 6.479, "b": 6.718, "c": 7.704, "beta": 122.52}, "sites": [["Li", "4e", 0.0926, 0.0919, 0.1943], ["Sr", "4e", 0.3336, 0.6238, 0.1344], ["B", "4e", 0.2371, 0.1347, 0.9263], ["O", "4e", 0.059, 0.1117, 0.7171], ["O", "4e", 0.2583, 0.5102, 0.5631], ["O", "4e", 0.3866, 0.1996, 0.4932]], "relaxed_in": "optB88-vdW", "starting_structure": "a measured one from the Crystallography Open Database", "before_relaxation": {"space_group": "P2_1/c", "cell": {"a": 6.48, "b": 6.68, "c": 7.702, "beta": 123.11}, "sites": [["Li", "4e", 0.0928, 0.0914, 0.193], ["Sr", "4e", 0.3344, 0.6238, 0.1324], ["B", "4e", 0.2384, 0.1326, 0.927], ["O", "4e", 0.0618, 0.1105, 0.7178], ["O", "4e", 0.2596, 0.5103, 0.5633], ["O", "4e", 0.3867, 0.2007, 0.494]]}}, "values": {"volume_Å3_per_atom": 11.78, "density_g_per_cm3": 3.6, "formation_energy_eV_per_atom": -2.897, "band_gap_eV": 4.56, "least_direct_gap_eV": 4.81, "magnetic_order": "none"}, "measured": ["Measured at an unlisted temperature: a = 6.480 Å, b = 6.680 Å, c = 7.702 Å and β = 123.11° (Cheng et al., Chemistry of Materials 13, 1841, 2001; COD 4001744). The relaxed volume is 1.2% larger. In the measured cell, the relaxed fractional coordinates put every atom within 0.02 Å of its measured place."], "notes_on_the_results": {"notes": ["Relaxed LiSrBO₃: space group P2_1/c, 24 atoms in the primitive cell, 11.78 Å³ per atom, 3.60 g/cm³", "Neighbours: Li has 5 O at 1.95 to 2.18 Å. Sr has 7 O at 2.51 to 2.71 Å. B has 3 O (1 at 1.38, 1 at 1.39 and 1 at 1.40 Å). O1 has 1 B at 1.40 Å, 2 Li at 2.01 and 2.02 Å and 2 Sr at 2.53 and 2.70 Å. O2 has 1 B at 1.39 Å, 2 Li at 1.95 and 2.13 Å and 2 Sr at 2.51 and 2.57 Å. O3 has 1 B at 1.38 Å, 1 Li at 2.18 Å and 3 Sr (2 at 2.53 and 1 at 2.71 Å). The shortest Li–B distance is 2.37 Å, Li–Li 2.84 Å, Sr–B 3.01 Å, Li–Sr 3.19 Å and Sr–Sr 3.87 Å.", "Formation energy: −2.897 eV per atom, from bcc Li (space group Im-3m), fcc Sr (space group Fm-3m), α-rhombohedral B (space group R-3m) and O₂ molecules.", "Magnetism: no moments survive from a start with parallel spins.", "Band gap (optB88-vdW): 4.56 eV, indirect, from the zone-boundary point k = (0.5, 0, 0) to Γ. The least direct gap is 4.81 eV, at a point near k = (0.02, 0, 0.06). Here k is in the reciprocal axes of the conventional cell."]}, "run_times": {"this_calculation": ["The learned potential PET-MAD, first guess at the structure, which DFT may not use (24 atoms): 10 s on 4 vCPUs (Intel Xeon).", "VASP, optB88-vdW single point, 2 runs (24 atoms): 87 s (72 k-points) and 3.1 min (3×3×3 k-mesh, spin-polarised, light settings) on 32 vCPUs (AMD EPYC).", "The learned potential PET-OMat, finite-difference Hessian to precondition DFT's relaxation (24 atoms): 10 s on 4 vCPUs (AMD EPYC).", "VASP, optB88-vdW relaxation (24 atoms, 3×3×3 k-mesh, 4 steps): 2.7 min on 32 vCPUs (AMD EPYC).", "VASP, optB88-vdW single point with band energies (24 atoms, 36 k-points, bands at 109 k-points): 3.0 min on 32 vCPUs (Intel Xeon).", "Together these used 5.5 vCPU-hours."]}}